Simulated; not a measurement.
{"formula": "YTa3O9", "space_group": "P2_1/m", "property": "phonon spectrum", "method": {"name": "harmonic phonons by finite displacements in r²SCAN", "program": "Our DFT code for the forces and phonopy 4.13 for the interpolation, with our own scripts for the force constants and sums", "known_error": "In our tests of r²SCAN, 11 of 136 crystals with a measured structure had an imaginary mode, and in 7 crystals whose lowest mode was at 20i to 73i cm⁻¹, VASP's lay within 9 cm⁻¹ of it."}, "notes": ["The force constants are from frozen waves at 8 distinct wavevectors, on a superlattice that is at least 10 Å across.", "The LO–TO splitting is from Born charges and ε∞ found by perturbation theory in our DFT code with r²SCAN.", "The zone's boundary is listed only where a wave doubles the cell.", "The dispersion's lines are in the reciprocal axes of the conventional cell, and run from Γ up to the wave that doubles the primitive cell. A point with * is interpolated, which is least sure for the lowest branches, and can make a real mode imaginary. At ζ = 0 the longitudinal modes have their shift for that direction.", "A negative frequency is an imaginary one.", "Wavevectors q are in the reciprocal axes of the conventional cell.", "The values leave out spin–orbit coupling.", "The remaining notes are on the crystal's structure and ground state.", "In a wide-gap oxide of Ti, V, Nb, Ta, Mo or W, the gap in r²SCAN is typically 0 to 15% below the measured edge of absorption, by our tests."], "caution": "Some of these results are doubtful; see the notes after them.", "structure": {"cell": {"a": 5.261, "b": 7.449, "c": 8.221, "beta": 92.45}, "sites": [["Y", "2e", 0.034, 0.25, 0.4351], ["Ta", "2a", 0, 0, 0], ["Ta", "4f", 0.4724, 0.0076, 0.6978], ["O", "2e", 0.0994, 0.25, 0.979], ["O", "2e", 0.3357, 0.25, 0.6546], ["O", "2e", 0.4232, 0.25, 0.3126], ["O", "4f", 0.148, 0.5641, 0.7844], ["O", "4f", 0.2589, 0.5428, 0.467], ["O", "4f", 0.3254, 0.556, 0.1196]], "relaxed_in": "r²SCAN", "starting_structure": "a calculated one from the Materials Project"}, "values": {"has_imaginary_modes": true, "most_imaginary_frequency_cm-1": -37, "most_imaginary_at": "Γ", "highest_frequency_cm-1": 966, "optical_frequencies_at_gamma_cm-1": [-37, 63, 76, 87, 118, 124, 132, 134, 137, 146, 149, 161, 162, 167, 167, 174, 191, 193, 198, 207, 213, 224, 225, 232, 239, 248, 263, 267, 285, 287, 292, 308, 313, 321, 325, 330, 342, 345, 355, 358, 366, 367, 371, 386, 388, 399, 404, 406, 424, 430, 446, 447, 459, 466, 471, 484, 487, 488, 503, 551, 567, 586, 593, 606, 615, 631, 648, 660, 681, 703, 826, 869, 871, 940, 961], "frequencies_at_zone_boundary_cm-1": {"q = (1/2, 0, 1/2)": [-35, 65, 66, 72, 76, 85, 88, 91, 119, 127, 140, 141, 141, 149, 152, 152, 161, 185, 192, 195, 197, 199, 213, 217, 219, 239, 242, 252, 257, 269, 270, 276, 285, 291, 298, 317, 323, 325, 335, 345, 346, 357, 358, 366, 367, 377, 382, 383, 398, 404, 415, 417, 431, 458, 462, 463, 472, 475, 494, 502, 517, 519, 537, 585, 590, 599, 604, 608, 622, 654, 682, 701, 788, 820, 869, 872, 950, 961], "q = (0, 0, 1/2)": [-34, 43, 64, 68, 71, 85, 100, 102, 118, 119, 122, 131, 141, 151, 155, 166, 167, 171, 173, 194, 200, 200, 202, 229, 233, 236, 244, 245, 258, 266, 276, 278, 295, 302, 308, 317, 330, 338, 338, 350, 354, 356, 360, 364, 371, 378, 379, 388, 397, 405, 425, 426, 438, 442, 461, 473, 476, 480, 489, 490, 501, 534, 543, 580, 590, 606, 607, 620, 644, 654, 686, 698, 701, 853, 891, 913, 940, 958], "q = (1/2, 0, 0)": [-34, 69, 70, 72, 75, 99, 102, 104, 110, 112, 116, 133, 133, 145, 156, 160, 166, 171, 194, 198, 203, 208, 214, 216, 224, 233, 241, 243, 270, 271, 273, 280, 283, 283, 308, 312, 317, 318, 338, 348, 358, 363, 373, 374, 376, 379, 385, 386, 395, 405, 419, 421, 448, 449, 453, 461, 470, 476, 490, 506, 520, 523, 533, 576, 588, 592, 592, 614, 629, 647, 687, 698, 783, 845, 863, 883, 945, 958], "q = (0, 1/2, 0)": [50, 50, 61, 61, 113, 113, 126, 126, 141, 141, 145, 145, 147, 147, 158, 158, 183, 183, 188, 188, 197, 197, 209, 209, 220, 220, 239, 239, 255, 255, 274, 274, 297, 297, 308, 308, 314, 314, 335, 335, 351, 351, 379, 379, 387, 387, 391, 391, 404, 404, 431, 431, 437, 437, 449, 449, 469, 469, 486, 486, 538, 538, 587, 587, 601, 601, 622, 622, 662, 662, 675, 675, 845, 845, 856, 856, 949, 949], "q = (0, 1/2, 1/2)": [68, 68, 98, 98, 105, 105, 110, 110, 128, 128, 145, 145, 153, 153, 160, 160, 180, 180, 186, 186, 199, 199, 204, 204, 234, 234, 240, 240, 257, 257, 279, 279, 302, 302, 313, 313, 330, 330, 333, 333, 347, 347, 367, 367, 373, 373, 392, 392, 416, 416, 428, 428, 440, 440, 466, 466, 469, 469, 489, 489, 538, 538, 581, 581, 595, 595, 624, 624, 666, 666, 676, 676, 809, 809, 892, 892, 946, 946], "q = (1/2, 1/2, 1/2)": [70, 70, 85, 85, 109, 109, 113, 113, 132, 132, 141, 141, 147, 147, 158, 158, 177, 177, 191, 191, 198, 198, 211, 211, 232, 232, 254, 254, 268, 268, 283, 283, 292, 292, 294, 294, 329, 329, 337, 337, 349, 349, 369, 369, 382, 382, 398, 398, 409, 409, 416, 416, 429, 429, 458, 458, 473, 473, 491, 491, 544, 544, 591, 591, 603, 603, 608, 608, 651, 651, 673, 673, 837, 837, 845, 845, 953, 953], "q = (1/2, 1/2, 0)": [73, 73, 97, 97, 110, 110, 118, 118, 124, 124, 126, 126, 147, 147, 159, 159, 175, 175, 190, 190, 197, 197, 216, 216, 234, 234, 251, 251, 261, 261, 278, 278, 302, 302, 313, 313, 320, 320, 339, 339, 350, 350, 366, 366, 398, 398, 401, 401, 406, 406, 420, 420, 435, 435, 444, 444, 478, 478, 490, 490, 550, 550, 579, 579, 604, 604, 609, 609, 644, 644, 677, 677, 826, 826, 866, 866, 949, 949]}, "dispersion_cm-1": {"(ζ, 0, 0)": {"ζ = 0": [-37, 0, 0, 0, 63, 76, 87, 118, 124, 132, 134, 137, 147, 149, 161, 167, 167, 172, 174, 191, 198, 205, 213, 220, 225, 232, 232, 239, 249, 263, 267, 287, 292, 296, 308, 313, 322, 331, 334, 342, 355, 358, 363, 366, 371, 386, 388, 395, 404, 405, 424, 430, 443, 446, 457, 459, 466, 475, 484, 487, 503, 516, 551, 580, 586, 593, 606, 615, 648, 660, 681, 703, 741, 869, 871, 897, 940, 961], "ζ = 1/4*": [-34, 46, 58, 68, 76, 83, 95, 98, 121, 123, 127, 127, 139, 144, 156, 164, 170, 170, 189, 195, 202, 207, 211, 218, 223, 228, 240, 254, 257, 261, 266, 285, 289, 299, 301, 307, 316, 326, 344, 349, 354, 360, 366, 370, 377, 382, 388, 394, 396, 404, 420, 423, 444, 445, 454, 465, 469, 474, 487, 497, 505, 521, 546, 580, 585, 591, 599, 623, 626, 656, 685, 700, 764, 863, 869, 878, 946, 960], "ζ = 1/2": [-34, 69, 70, 72, 75, 99, 102, 104, 110, 112, 116, 133, 133, 145, 156, 160, 166, 171, 194, 198, 203, 208, 214, 216, 224, 233, 241, 243, 270, 271, 273, 280, 283, 283, 308, 312, 317, 318, 338, 348, 358, 363, 373, 374, 376, 379, 385, 386, 395, 405, 419, 421, 448, 449, 453, 461, 470, 476, 490, 506, 520, 523, 533, 576, 588, 592, 592, 614, 629, 647, 687, 698, 783, 845, 863, 883, 945, 958]}, "(0, ζ, 0)": {"ζ = 0": [0, 0, 0, 31, 64, 76, 87, 118, 132, 134, 137, 140, 146, 161, 162, 165, 167, 174, 187, 191, 193, 207, 213, 215, 224, 225, 232, 248, 263, 267, 285, 287, 290, 292, 310, 313, 321, 325, 342, 345, 354, 358, 366, 367, 371, 386, 388, 399, 404, 405, 406, 424, 430, 446, 447, 466, 471, 484, 485, 488, 503, 531, 551, 567, 589, 606, 615, 631, 648, 660, 680, 703, 825, 826, 869, 873, 940, 961], "ζ = 1/4*": [29, 33, 60, 74, 81, 96, 100, 118, 131, 134, 139, 140, 150, 161, 162, 163, 165, 181, 185, 197, 197, 198, 211, 217, 221, 224, 235, 240, 259, 261, 278, 284, 291, 295, 307, 315, 318, 325, 334, 343, 353, 356, 368, 373, 374, 387, 391, 397, 401, 414, 420, 422, 426, 442, 452, 458, 466, 479, 486, 492, 511, 556, 557, 570, 590, 609, 613, 640, 642, 660, 678, 695, 832, 833, 865, 868, 941, 958], "ζ = 1/2": [50, 50, 61, 61, 113, 113, 126, 126, 141, 141, 145, 145, 147, 147, 158, 158, 183, 183, 188, 188, 197, 197, 209, 209, 220, 220, 239, 239, 255, 255, 274, 274, 297, 297, 308, 308, 314, 314, 335, 335, 351, 351, 379, 379, 387, 387, 391, 391, 404, 404, 431, 431, 437, 437, 449, 449, 469, 469, 486, 486, 538, 538, 587, 587, 601, 601, 622, 622, 662, 662, 675, 675, 845, 845, 856, 856, 949, 949]}, "(0, 0, ζ)": {"ζ = 0": [-37, 0, 0, 0, 63, 76, 87, 118, 124, 134, 134, 137, 149, 151, 161, 167, 167, 169, 174, 191, 198, 204, 213, 218, 225, 232, 239, 239, 263, 267, 283, 287, 292, 301, 308, 313, 325, 328, 331, 342, 355, 358, 359, 366, 371, 374, 386, 388, 402, 404, 424, 426, 430, 446, 459, 466, 467, 482, 484, 487, 503, 532, 551, 586, 593, 602, 606, 615, 648, 660, 681, 694, 703, 869, 871, 913, 940, 961], "ζ = 1/4*": [-35, 28, 39, 58, 73, 78, 80, 108, 118, 125, 139, 142, 144, 148, 156, 159, 167, 173, 175, 193, 199, 202, 205, 226, 230, 234, 240, 241, 262, 266, 278, 282, 290, 303, 308, 321, 322, 334, 338, 341, 351, 358, 362, 367, 368, 379, 384, 389, 397, 405, 425, 429, 431, 443, 464, 466, 471, 482, 486, 488, 502, 533, 548, 584, 590, 604, 606, 618, 647, 656, 683, 696, 702, 858, 884, 913, 940, 960], "ζ = 1/2": [-34, 43, 64, 68, 71, 85, 100, 102, 118, 119, 122, 131, 141, 151, 155, 166, 167, 171, 173, 194, 200, 200, 202, 229, 233, 236, 244, 245, 258, 266, 276, 278, 295, 302, 308, 317, 330, 338, 338, 350, 354, 356, 360, 364, 371, 378, 379, 388, 397, 405, 425, 426, 438, 442, 461, 473, 476, 480, 489, 490, 501, 534, 543, 580, 590, 606, 607, 620, 644, 654, 686, 698, 701, 853, 891, 913, 940, 958]}}, "density_of_states": {"bin_width_cm-1": 50, "percent_of_modes": [1, 7, 10, 9, 9, 8, 8, 10, 7, 7, 3, 4, 4, 4, 0, 1, 1, 3, 1, 2], "percent_imaginary": 0.2}, "mean_frequency_cm-1": null, "zero_point_energy_meV_per_atom": null, "vibrational_entropy_J_per_K_mol_atoms": null, "isochoric_heat_capacity_J_per_K_mol_atoms": null}, "ground_state": {"method": "r²SCAN", "program": "our DFT code", "energy_above_hull_meV_per_atom": 1, "magnetic_order": "none"}, "notes_on_the_results": {"notes": ["There are imaginary modes at 4 of the 8 wavevectors that were calculated. The lowest calculated mode is 37i cm⁻¹ at Γ. It has 93% of its kinetic energy on Ta, and moves the atoms mostly along b. Ta moves furthest. So the crystal would distort at 0 K, unless zero-point motion prevents it. Heat can make such a structure stable, which harmonic phonons can't show.", "The optical frequencies at Γ are without the shift of the longitudinal modes, which takes none above the highest.", "The sums over the modes don't count as values, since they need every mode to be real. With every imaginary mode, which is 0.2% of all, taken as a real one of the same size, the sums over the zone give a mean frequency of 370 cm⁻¹, a zero-point energy of 68.8 meV per atom, and at 298 K an entropy of 19.3 and a heat capacity of 18.8 J/(K·mol of atoms).", "The remaining notes are on the crystal's structure and ground state.", "Learned potentials relaxed some other structures of this formula and put them higher, and DFT didn't calculate them, so one may still be lower."]}, "run_times": {"this_property": ["Our DFT code, r²SCAN single point, 47 runs (26 atoms, 32 k-points): 23 to 37 s each on 4 vCPUs (AMD EPYC), summing to 22 min.", "Our DFT code, r²SCAN single point, 149 runs (52 atoms, 16 k-points): 16 to 32 s each on 16 vCPUs (AMD EPYC), summing to 54 min.", "Our DFT code, r²SCAN DFPT permittivity and Born charges with their ground state (26 atoms, 36 k-points, further k-points of its own for the field's response): 31 s on 16 vCPUs (AMD EPYC).", "phonopy, phonon spectrum and thermal properties from given force constants (26 atoms): 11 s on 4 vCPUs (AMD EPYC).", "phonopy, phonon density of states from given force constants (26 atoms): 5 s on 4 vCPUs (AMD EPYC).", "phonopy, phonon dispersion from given force constants (26 atoms): 3 s on 4 vCPUs (AMD EPYC).", "Together these used 16 vCPU-hours."]}}